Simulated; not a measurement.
{"formula": "Ti2Mn2Ir2GaGe", "space_group": "P-4m2", "property": "magnetocrystalline anisotropy and orbital moments", "method": {"name": "r²SCAN with spin–orbit coupling, in the projected form, by second variation, summed by tetrahedra, without the spins' canting", "program": "dft", "known_error": "On 20 ferromagnetic metals in our tests, given their measured structures and orders, it had the measured easy direction for 16 and the anisotropy constant within a factor of two for 10, but another order can reverse its sign. r²SCAN has no unique form for spins that can tilt. On 60 random magnets with small cells, in the DFT code but with smearing, older PAW data and coarser k-meshes, the spin–orbit part in its multicollinear form, which we trust less, differed from the projected form's by a median of 21%, and had the other sign for 6."}, "notes": ["With so heavy an element, second variation can be a third off a self-consistent result.", "The anisotropy is for 0 K, and includes the dipolar energy. We haven't tested the orbital moments against measurements.", "The remaining notes are on the crystal's structure and ground state.", "r²SCAN can give a metal moments that are too large, or that the real one lacks, and can choose the wrong order."], "structure": {"cell": {"a": 4.163, "c": 6.631}, "sites": [["Ti", "1a", 0, 0, 0], ["Ti", "1c", 0.5, 0.5, 0.5], ["Mn", "2g", 0, 0.5, 0.251], ["Ir", "2g", 0, 0.5, 0.7487], ["Ga", "1b", 0.5, 0.5, 0], ["Ge", "1d", 0, 0, 0.5]], "relaxed_in": "r²SCAN", "starting_structure": "a calculated one from the Open Quantum Materials Database"}, "values": {"anisotropy_constant_MJ_per_m3": -6.46, "anisotropy_energy_meV_per_magnetic_atom": -2.3, "easy_plane_at_right_angles_to": "c", "direction_is_clear_of_the_k_point_error": true, "orbital_moments_μB": {"spins along c": {"Mn": 0.044, "Ir": 0.007}, "spins along a": {"Mn": 0.026, "Ir": -0.006}}}, "ground_state": {"method": "r²SCAN", "program": "dft", "energy_above_hull_meV_per_atom": 120, "magnetic_order": "antiferromagnetic"}, "notes_on_the_results": {"notes": ["In the calculated order, spins are parallel out to 4.16 Å, and opposed in all of the Mn–Mn pairs at 4.42 Å and in all at 4.44 Å. The real crystal's pattern can be another.", "Spin–orbit coupling is added to the collinear state by second variation. In r²SCAN the spin moments within atomic spheres are Mn ±3.57, Ir ±0.05 μB.", "The spins lie in the plane at right angles to c. Along c they cost 2.32 meV per magnetic atom more, so K = −6.46 MJ/m³, to within about 0.13 from the k-points and how they are summed.", "In meV per magnetic atom, the energy along a less that along c is made of −2.17 from spin–orbit coupling in second variation with smearing, −0.09 from removing the smearing and −0.05 from the dipolar fields between the atoms (without a sample's shape). Half the change in each element's spin–orbit energy is Ti +0.03, Mn +0.26, Ir −2.42, Ga +0.00, Ge +0.02. That splits what two elements cause together equally between them, and would add up to the first part if second order were exact.", "Orbital moments are means over a site's atoms, projected on orthogonalised (Löwdin) atomic orbitals, in second variation, and positive where parallel to the atom's spin.", "The dipolar part is summed over the spin density of the run without spin–orbit coupling. It leaves out each atom's field on itself, taking an atom to be all the points that lie nearest to it.", "In its projected form, r²SCAN sees the spin density only along the direction that is being tested, so a tilt of the spins away from that direction has no exchange field. Symmetry lets the spins cant when they lie along some of these directions. The projected form leaves out the energy of that canting, which can exceed the whole anisotropy, and reverse its sign.", "The finest k-mesh has 3,456 points. The directions' energies are summed on it by tetrahedra, which have no smearing but converge more slowly with the k-mesh. The density, the spin and orbital moments and the elements' shares have a Gaussian smearing of 0.1 eV. The PAW data and the cutoff, of 627 eV, are the defaults of the DFT code."]}, "run_times": {"this_property": ["r²SCAN single point (8 atoms, 432 k-points, spin-polarised): 47 s on 4 vCPUs (Intel Xeon).", "NumPy and SciPy, dipolar sum over the spin density: 4 s on 4 vCPUs (Intel Xeon).", "r²SCAN single point with force-theorem magnetic anisotropy, continued from the converged state (8 atoms, 432 k-points, 3,456-point k-mesh for the non-self-consistent bands, spin-polarised): 8.0 min on 4 vCPUs (Intel Xeon).", "Together these used 35 vCPU-minutes."]}}